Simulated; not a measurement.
{"formula": "Sr3NbAs4", "space_group": "Pnma", "property": "electric field gradients and quadrupole couplings", "method": {"name": "r²SCAN+rVV10", "program": "dft", "known_error": "In our tests on 74 crystals, 83 quadrupole couplings of various elements lay typically 10% from the measured ones, and within 25% four times in five, though small ones can be far off."}, "notes": ["The gradients are for atoms at rest. Vzz is the tensor's principal value of largest size. A coupling is the size of eQVzz/h, for the isotope's tabulated quadrupole moment Q (Stone, IAEA, INDC(NDS)-0833, 2021). A site's number counts its element's sites in the structure's order."], "caution": "Some of these results are doubtful; see the notes after them.", "values": {"sites": {"Sr1": {"Vzz_1e21_V_per_m2": -3.08, "asymmetry": 0.46, "isotope": "87Sr", "quadrupole_coupling_size_MHz": 22.7, "highest_NQR_line_MHz": 3.71}, "Sr2": {"Vzz_1e21_V_per_m2": 2.73, "asymmetry": 0.58, "isotope": "87Sr", "quadrupole_coupling_size_MHz": 20.1, "highest_NQR_line_MHz": 3.26}, "Nb": {"Vzz_1e21_V_per_m2": 5.44, "asymmetry": 0.28, "isotope": "93Nb", "quadrupole_coupling_size_MHz": 42.1, "highest_NQR_line_MHz": 6.97}, "As1": {"Vzz_1e21_V_per_m2": -8.52, "asymmetry": 0.36, "Vzz_axis": "towards a neighbouring Nb", "isotope": "75As", "quadrupole_coupling_size_MHz": 64.1, "highest_NQR_line_MHz": 32.7}, "As2": {"Vzz_1e21_V_per_m2": -11.9, "asymmetry": 0.22, "Vzz_axis": "towards a neighbouring Nb", "isotope": "75As", "quadrupole_coupling_size_MHz": 89.4, "highest_NQR_line_MHz": 45.1}, "As3": {"Vzz_1e21_V_per_m2": 20.7, "asymmetry": 0.4, "Vzz_axis": "at 58° to its shortest bond (to Nb)", "isotope": "75As", "quadrupole_coupling_size_MHz": 156, "highest_NQR_line_MHz": 80.1}}}, "structure": {"cell": {"a": 8.818, "b": 10.565, "c": 9.6}, "sites": [["Sr", "4c", 0.1351, 0.25, 0.081], ["Sr", "8d", 0.0586, 0.55, 0.3067], ["Nb", "4c", 0.237, 0.25, 0.5213], ["As", "4c", 0.186, 0.25, 0.7671], ["As", "4c", 0.4902, 0.25, 0.0988], ["As", "8d", 0.1419, 0.5398, 0.9797]], "relaxed_in": "r²SCAN+rVV10", "starting_structure": "a calculated one from the Alexandria database"}, "ground_state": {"method": "r²SCAN+rVV10", "program": "dft", "energy_above_hull_meV_per_atom": 89, "magnetic_order": "none"}, "notes_on_the_results": {"notes": ["By Löwdin's projections, As1's p orbital along the axis of Vzz holds 1.27 electrons, and the two across it 1.27 each on average; As2's p orbital along the axis of Vzz holds 1.33 electrons, and the two across it 1.29 each on average; As3's p orbital along the axis of Vzz holds 1.03 electrons, and the two across it 1.34 each on average. These counts move charge from anions to cations, so they compare only between sites with like neighbours, and to about 0.03 electron. In our tests such counts followed large changes of a gradient, but not always those of about 10%.", "At Sr1, Sr2 and Nb, a coarser mesh of k-points may change the gradient by up to a quarter, or by 0.04 × 10²¹ V/m² where it is small.", "The remaining notes are on the crystal's structure and ground state.", "The ground state's bands, in r²SCAN+rVV10, touch or overlap only slightly, and that functional can close a real gap."]}, "run_times": {"this_property": ["r²SCAN+rVV10 single point with electric field gradients, 2 runs (32 atoms): 77 s (72 k-points) and 95 s (120 k-points) on 16 vCPUs (Intel Xeon).", "r²SCAN+rVV10 single point (32 atoms, 120 k-points): 2.4 min on 16 vCPUs (Intel Xeon).", "Together these used 84 vCPU-minutes."]}}